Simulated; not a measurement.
{"formula": "Cu2Au7Al2", "space_group": "C2/m", "property": "plasma frequency and Fermi velocity", "method": {"name": "r²SCAN", "program": "The DFT code and BoltzTraP2 26.3.1", "known_error": "In our tests on 28 metals, its plasma frequencies missed the measured ones by 13% in the median and were mostly too high, most of all in the magnets Fe and FeSn, at 1.7 and 2.6 times the measured."}, "notes": ["BoltzTraP2 interpolated the bands from 14873 irreducible k-points. The sums over the Fermi surface are at 300 K, without spin–orbit coupling. The plasma frequency is Drude's, unscreened. All electrons are taken to have one mean free path λ, which isn't calculated. Correlations that make electrons heavier are left out."], "values": {"plasma_frequency_eV": 6.19, "rms_fermi_velocity_1e5_m_per_s": 9.23, "resistivity_times_mean_free_path_1e-16_ohm_m2": 12.3, "lowest_plasma_frequency_eV": 5.5, "highest_plasma_frequency_eV": 6.65, "resistivity_times_mean_free_path_along_best_axis_1e-16_ohm_m2": 11.0, "resistivity_times_mean_free_path_along_worst_axis_1e-16_ohm_m2": 15.5}, "structure": {"cell": {"a": 5.512, "b": 8.051, "c": 8.755, "beta": 107.34}, "sites": [["Cu", "4g", 0, 0.245, 0], ["Au", "2c", 0, 0, 0.5], ["Au", "4i", 0.3198, 0, 0.1246], ["Au", "8j", 0.1642, 0.2508, 0.3224], ["Al", "4i", 0.1529, 0, 0.8181]], "relaxed_in": "r²SCAN", "starting_structure": "a calculated one from the Alexandria database"}, "ground_state": {"method": "r²SCAN", "program": "dft", "energy_above_hull_meV_per_atom": 39, "magnetic_order": "none"}, "notes_on_the_results": {"notes": ["The plasma frequency is 6.65 eV along a, 6.37 along b and 5.50 normal to the ab plane, with a root mean square of 6.19. On their own k-mesh, these sums have 0.29 states per eV and atom at the Fermi level.", "The resistivity times λ is 11.0 × 10⁻¹⁶ Ω m² along a, 11.3 along b and 15.5 normal to the ab plane, with a harmonic mean of 12.3."]}, "run_times": {"this_property": ["r²SCAN single point with band energies, 36 runs (11 atoms, 294 k-points): from 22 s (bands at 320 k-points) to 1.7 min (bands at 875 k-points) on 16 vCPUs, summing to 28 min.", "BoltzTraP2, band interpolation and Boltzmann transport, 4 runs (11 atoms, 6 bands): from 7 s (114 irreducible k-points) to 38 s (2,414 irreducible k-points) on 4 vCPUs (AMD EPYC), summing to 72 s.", "BoltzTraP2, band interpolation and Boltzmann transport, 2 runs (11 atoms, 6 bands): 3.1 min (7,158 irreducible k-points) and 12 min (14,873 irreducible k-points) on 32 vCPUs.", "Together these used 16 vCPU-hours."]}}